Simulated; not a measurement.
{"property": "binding energies and charge levels of a defect pair", "host": "wurtzite GaN", "formula": "GaN", "space_group": "P6_3mc", "defect": "Al on a site of Ga next to Zn on a site of Ga", "symbol": "Al_Ga–Zn_Ga", "method": "The defects' values and the gaps are calculated by DFT, and not measured. The main ones are the hybrid HSE06's, with r²SCAN's beside them where those were obtained. The program is the DFT code (and for some runs version 0.2.0), a plane-wave PAW code, at 420 eV, with one mean-value k-point in each supercell. In every functional the cell is held at r²SCAN's lattice, and the host's sites and the distances between them are r²SCAN's. At each charge r²SCAN relaxed many starts in the small cell (sites, bonds made or broken, spins and random moves), and the best of those in the main cell. HSE06 then relaxed the best few at the charges that might be stable, with further starts where a carrier might settle on one atom. Charged cells have Kumagai and Oba's correction (Phys. Rev. B 89, 195205), by our own code, with the static permittivity. Band edges are the perfect crystal's in the same functional, a hybrid's from a coarse mesh plus r²SCAN's change to a fine one, and they aren't shifted to the measured gap. As a check of the size, r²SCAN's lowest structures were relaxed again in the large cell. There is no spin–orbit coupling, dispersion term or vibrational energy. Each run's spin is collinear and fixed. Open shells with no net spin were tried only on dangling bonds in a covalent crystal, or where some moments had turned over by themselves. Holes on separate anions were mostly tried only with parallel spins, so their net spin is undecided.", "known_error": "Against 60 measured levels of pairs, most of them in Si and none a deep one in an oxide, this method's HSE06 missed by 0.09 eV on average and by at most 0.42, so close levels or spins may be in the wrong order, and 14 of the 60 came out metastable or at or beyond a band's edge. Against 18 measured binding energies HSE06 missed by 0.21 eV on average and by at most 0.74, nearly always binding too strongly. Other functionals' values weren't checked against measurements. Levels in wide-gap oxides and nitrides are probably less sure, since they move with the share of exact exchange. The large cell moved about 95% of r²SCAN's levels and bindings by 0.09 eV or less, though it tends to move a layered host's further. Searching 61 defects again, with three times the random moves, found a lower state in HSE06 for 5 of them, by 0.2 to 0.5 eV, and at 7 of 183 stable charges.", "definitions": "The two parts are nearest neighbours of their kinds of site, and an interstitial lies beside its partner or on an atom beside it. A binding energy is the separate parts' energy less the pair's, so it's positive where they attract. At a fixed charge the parts share it in the cheapest way that their counted states allow, which may leave a hole (h⁺) or an electron (e⁻) to the crystal. At a given Fermi level each has its own stable charge, and electrons come and go at that level. A neutral defect is the lowest of its neutral state and its charged ones with their carriers given to the crystal, at the band's edge or self-trapped. Each charge has the lowest sites, shape and spin that were found for it, so a level may join states on unlike sites. Levels are thermodynamic. Stable charges, structures and unlabelled values are HSE06's. A level at or just beyond an edge is of a localised state, and may lie inside the real gap, above all where HSE06's is too narrow. Another functional's values are for the same charges, from its own valence band, and may lie outside its own gap. They're left out where no such state was obtained in it, or its lowest isn't counted. A state isn't counted if a carrier has over 30% of its weight spread on the far half of the atoms, so shallow, hydrogen-like levels are missing, and such a donor or acceptor shows as charged across the gap. Nor is one in which the host breaks down at an extreme charge, by joining its anions with more holes than the parts bring or by further atoms leaving their sites, though most that have a milder charge's shape do count, as do most pairs with v_O at +2. Such states weren't searched in full. A state's energy is its cell's less the perfect cell's, with its electrons exchanged at the valence band's top and no reservoir for its atoms. Its nearest atoms are in Å from its middle. An atom's moment is the spin in its share of the cell, which can be a neighbour's dangling bond's. A small v is a vacancy.", "notes_with_values_in_HSE06_unless_they_name_another_method": [], "band_gap_eV": {"HSE06": 3.2, "r2SCAN": 2.35}, "binding_energies": {"at_fixed_charge": [{"reaction": "Al_Ga(0) + Zn_Ga(0) → Al_Ga–Zn_Ga(0)", "binding_eV": {"HSE06": 0.01, "r2SCAN": 0.0, "r2SCAN_in_the_large_cell": 0.01}}, {"reaction": "Al_Ga(0) + Zn_Ga(-1) → Al_Ga–Zn_Ga(-1)", "binding_eV": {"HSE06": 0.03, "r2SCAN": 0.03, "r2SCAN_in_the_large_cell": 0.02}}], "by_fermi_level_in_HSE06": [{"fermi_level": "the valence band's top", "reaction": "Al_Ga(0) + Zn_Ga(0) → Al_Ga–Zn_Ga(0)", "binding_eV": {"HSE06": 0.01}}, {"fermi_level": "mid-gap", "reaction": "Al_Ga(0) + Zn_Ga(-1) → Al_Ga–Zn_Ga(-1)", "binding_eV": {"HSE06": 0.03}}, {"fermi_level": "the conduction band's bottom", "reaction": "Al_Ga(0) + Zn_Ga(-1) → Al_Ga–Zn_Ga(-1)", "binding_eV": {"HSE06": 0.03}}], "between_neutral_defects_in_HSE06": {"binding_eV": {"HSE06": 0.01}, "with_their_carriers_in_the_crystal": []}, "further_apart_in_r2SCAN": {"charge": -1, "about": "Some pairings beyond nearest neighbours, on the nearest pair's kinds of site, each relaxed once at its spin, with no search. A negative energy means that it's bound more strongly.", "pairings": [{"sites_apart_Å": 4.5, "energy_above_the_nearest_pair_eV": {"r2SCAN": 0.02}}]}}, "stable_charges_in_HSE06": [0, -1], "charge_transition_levels": [{"transition": "(0/-1)", "above_valence_band_eV": {"HSE06": 0.32, "r2SCAN": 0.18, "r2SCAN_in_the_large_cell": 0.18}, "below_conduction_band_in_HSE06_eV": 2.87}], "parts_alone": {"Al_Ga": {"stable_charges_in_HSE06": [0], "charge_transition_levels": []}, "Zn_Ga": {"stable_charges_in_HSE06": [0, -1], "charge_transition_levels": [{"transition": "(0/-1)", "above_valence_band_eV": {"HSE06": 0.34, "r2SCAN": 0.2, "r2SCAN_in_the_large_cell": 0.19}, "below_conduction_band_in_HSE06_eV": 2.86}]}}, "states": [{"method": "HSE06", "charge": 0, "stable_for_fermi_levels_eV": [0.0, 0.32], "net_spin_μB": 1, "structure": "One Al lies on a 4-fold site of Ga, with 4 N at 1.87 to 1.91 Å. One Zn lies on a 4-fold site of Ga, with 4 N at 1.98 to 2.25 Å. Those two atoms are 3.18 Å apart. Its largest moments, in μB, are 0.60 on N.", "energy_eV": {"HSE06": 3711.353}, "of_which_Kumagai_Oba_correction_eV": 0, "nearest_atoms": ["Al -0.79 -1.37 0.07", "Zn 0.79 1.37 -0.07", "N -0.85 0.39 -0.55", "N -2.35 -2.28 -0.55", "N 0.77 -2.27 -0.55", "N -0.79 -1.38 1.98", "N 2.46 0.43 -0.56", "N 0.80 3.29 -0.56", "N 0.81 1.39 2.18"], "next_state_found": {"method": "HSE06", "higher_by_eV": {"HSE06": 0.05}, "net_spin_μB": 1, "structure": "One Al lies on a 4-fold site of Ga, with 4 N at 1.88 to 1.91 Å. One Zn lies on a 4-fold site of Ga, with 4 N at 1.97 to 2.25 Å. Those two atoms are 3.05 Å apart. Its largest moments, in μB, are 0.64 on N."}}, {"method": "HSE06", "charge": -1, "stable_for_fermi_levels_eV": [0.32, 3.2], "net_spin_μB": 0, "structure": "One Al lies on a 4-fold site of Ga, with 4 N at 1.86 to 1.91 Å. One Zn lies on a 4-fold site of Ga, with 4 N at 2.03 Å. Those two atoms are 3.16 Å apart.", "energy_eV": {"HSE06": 3711.676}, "of_which_Kumagai_Oba_correction_eV": 0.22, "nearest_atoms": ["Al -0.79 -1.37 -0.01", "Zn 0.79 1.37 0.01", "N -0.86 0.37 -0.64", "N 0.76 -2.28 -0.62", "N -2.35 -2.29 -0.62", "N -0.79 -1.38 1.90", "N 2.46 0.42 -0.66", "N 0.80 3.28 -0.66", "N 0.80 1.38 2.04"]}], "search": {"charges_tried": [-3, -2, -1, 0, 1, 2, 3], "r2SCAN_relaxations_in_the_small_cell": 337, "r2SCAN_relaxations_in_the_main_cell": 13, "HSE06_relaxations": 11}, "host_crystal": {"lattice": "relaxed in r²SCAN", "primitive_cell_Å": ["3.1830 0.0000 0.0000", "-1.5915 2.7566 0.0000", "0.0000 0.0000 5.1833"], "atoms_Å": ["Ga 0.0000 1.8377 0.0001", "Ga 1.5915 0.9189 2.5917", "N 0.0000 1.8377 1.9530", "N 1.5915 0.9189 4.5447"], "static_permittivity_in_r2SCAN_xx_yy_zz": [9.6, 9.6, 10.6], "supercells": {"small": {"atoms": 72, "nearest_image_Å": 9.9}, "main": {"atoms": 156, "nearest_image_Å": 12.6, "matrix": [[3, -1, 1], [-2, -3, 2], [1, -2, -2]], "k_point": [0.23, 0.27, 0.25]}, "large": {"atoms": 312, "nearest_image_Å": 16.4}}}, "run_times": ["search of many r²SCAN relaxations, four at a time, in the small cell, 10 runs (72 atoms): 513 to 1,379 s each on 16 vCPUs (AMD EPYC).", "r²SCAN relaxation, in the main cell, 18 runs: 49 to 175 s each on 8 vCPUs (AMD EPYC, Intel Xeon).", "HSE06 band edges, in the primitive cell (4 atoms): 11 s on 32 vCPUs (AMD EPYC).", "r²SCAN band edges, in the primitive cell, 2 runs (4 atoms): 6 to 9 s each on 32 vCPUs (AMD EPYC).", "HSE06 relaxation, in the main cell, 12 runs: 6 to 20 s each on one H100.", "r²SCAN relaxation, in the large cell: 58 s on 32 vCPUs (AMD EPYC).", "r²SCAN relaxation, in the large cell, 3 runs: 6 to 9 s each on one H100."]}